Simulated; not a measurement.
{"formula": "Mn3O4F2", "space_group": "P2_1/c", "property": "band gap and magnetic moments under pressure", "method": {"name": "r²SCAN+U (U = 1.7 eV on Mn), from cells of slightly less and more volume with the shape and atoms relaxed, at 0 K", "program": "dft", "known_error": "In our tests of r²SCAN on nine mostly stiff crystals without moments, the gap's dE/d ln V was on average 1.0 eV from the measured one and its dE/dP 7 meV per GPa, though a soft crystal's error per GPa can be many times that, and those tests say nothing of a magnet's slopes."}, "notes": ["The remaining notes are on the crystal's structure and ground state.", "In our tests on oxides, the gap in r²SCAN with a U missed measured ones by 0.5 eV on average, and was about as often too wide as too narrow.", "r²SCAN+U can choose the wrong magnetic order, or give one to a crystal that really has none.", "With a U, an order of the d orbitals can distort a crystal far more than it really does."], "caution": "Some of these results are doubtful; see the notes after them.", "structure": {"cell": {"a": 5.478, "b": 13.814, "c": 5.46, "beta": 113.54}, "sites": [["Mn", "4e", 0.2036, 0.175, 0.289], ["Mn", "4e", 0.2513, 0.5004, 0.2514], ["Mn", "4e", 0.2899, 0.674, 0.7083], ["O", "4e", 0.086, 0.0671, 0.4174], ["O", "4e", 0.1283, 0.731, 0.3521], ["O", "4e", 0.3512, 0.2331, 0.6189], ["O", "4e", 0.4141, 0.5659, 0.5912], ["F", "4e", 0.0823, 0.1065, 0.9468], ["F", "4e", 0.4443, 0.6118, 0.0863]], "relaxed_in": "r²SCAN+U (U = 1.7 eV on Mn)", "starting_structure": "a calculated one from the Materials Project"}, "values": {"gap_slope_with_pressure_meV_per_GPa": 1.0, "gap_slope_with_log_volume_eV": -0.15, "least_direct_gap_slope_with_log_volume_eV": -0.91, "log_moment_slope_with_log_volume": 0.28, "hydrostatic_bulk_modulus_GPa": 147}, "ground_state": {"method": "r²SCAN+U", "program": "dft", "energy_above_hull_meV_per_atom": 31, "band_gap_eV": 0.49, "magnetic_order": "ferromagnetic"}, "notes_on_the_results": {"notes": ["With 2% less and more volume (steps of 0.02 in ln V), and the shape and atoms relaxed, in the same magnetic order, the pressure changes by +3.15 and −2.73 GPa, which is a bulk modulus of 147 GPa. Each 1% of volume changes a by 0.39%, b by 0.37% and c by 0.37%, and the angles too.", "The r²SCAN+U gap changes by 0 meV when squeezed and by −6 meV when stretched, so dE/d ln V is −0.15 eV and dE/dP is 1.0 meV per GPa. The two sides differ, so that slope is rough.", "The least direct gap changes by +18 meV when squeezed and by −18 meV when stretched, so its dE/d ln V is −0.91 eV and its dE/dP is 6.2 meV per GPa.", "The integral of the spin density's size, which is 1.32 μB per atom, changes by −0.55% when squeezed and by +0.57% when stretched, so d ln m/d ln V is 0.28. The net moment doesn't change.", "A slope of under 1 eV in the volume is within the method's error, so even its sign is unsure.", "The remaining notes are on the crystal's structure and ground state.", "The crystal's relaxation began in space group Pnnm with 18 atoms in the primitive cell, and didn't keep that symmetry."]}, "run_times": {"this_property": ["r²SCAN+U relaxation in a fixed cell, 9 runs (72 atoms, 56 k-points, spin-polarised): from 5.0 min (5 steps) to 8.9 min (6 steps) on 16 vCPUs (AMD EPYC), summing to 60 min.", "r²SCAN+U single point, 3 runs (36 atoms, 96 k-points, spin-polarised): 38 to 45 s each on 16 vCPUs (AMD EPYC), summing to 2.0 min.", "r²SCAN+U single point with band energies, 3 runs (36 atoms, 96 k-points, bands at 48 k-points, spin-polarised): 59 to 75 s each on 16 vCPUs (AMD EPYC), summing to 3.4 min.", "Together these used 17 vCPU-hours."]}}